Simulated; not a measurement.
{"material": "amorphous HfO₂", "defect": "Zn in place of Hf", "method": "These results are calculated by density functional theory, in the hybrid HSE06 unless a key names another functional. The film is modelled by 6 periodic cells, with no surface, which were chosen from 12 for a low energy and a wide gap. First the learned potential PET-MAD-S 1.6 quenched them from the melt at about 70 K/ps, with springs to keep hot anions from pairing. r²SCAN then aged each by keeping whichever of over 100 local disturbances lowered it, and r²SCAN+rVV10 relaxed it to zero stress. Plain r²SCAN then relaxed its atoms once more. Each site is a random Hf atom of a cell. The film only relaxes about the defect, and isn't melted or annealed with it, so an impurity that was there during growth may be bonded otherwise. Our plane-wave PAW DFT code relaxed each charge at fixed volume and spin, first in r²SCAN (500 eV) from distorted starts and from the neighbouring charges' structures, and then in HSE06 (450 eV) from the best of those, at Γ. Spin–orbit coupling and zero-point motion are left out. Charged cells have Kumagai and Oba's correction, and vertical levels that of Gake et al., both in our own code, with the film's dielectric constants from perturbation theory in r²SCAN, at Γ in one to three of its cells.", "known_error": "In our tests, mostly on vacancies, H and main-group guests in oxides and nitrides, a site's thermodynamic level in HSE06 moved by 0.05 eV in VASP at the same structures (root mean square), by 0.2 in a cell four times as large, and by 0.2 with 60% more starts, which moved a mean of six sites by 0.1. Most hardly moved, and a few by 1 eV or more. Those starts moved HSE06's vertical levels by 0.4 eV, and formation energies in both HSE06 and r²SCAN by 0.2, apart from two sites in Si₃N₄. Where we compared them, HSE06's gaps of such cells lay from about 1.5 eV under measured ones (SiO₂ and AlN) to about 1 over (Nb₂O₅), so whether a level near an edge is in a real film's gap isn't settled.", "check_against_measurements": "In HSE06, eleven vertical levels in amorphous oxides were 0.9 eV from measured absorption, photoemission and detrapping energies (root mean square), which misses our bar of 0.6, though an absorption also has the attraction that these leave out. The error in a change was 1.2 eV, against 2.1 for predicting none. HSE06's thermodynamic levels in two silicate glasses failed against redox potentials in melts: under 80% of pairs were in order, and changes were worse than predicting none. A melt compensates each charge and these cells don't, and the errors follow the defect's charge, by about 1 eV for each unit.", "definitions": "A level is the Fermi level at which two relaxed charges are equal in energy, whatever barrier lies between them. A vertical level keeps the atoms of its first charge, and has no attraction between electron and hole. Each method's edges are its own highest filled and lowest empty levels of the same cell with nothing added. They can be tail states, and they and the film's own traps can lie on the miscoordinated atoms that a fast quench leaves. U is the level at which a charge gains an electron less that at which it loses one. It is given only at sites where every carrier is on or beside the defect, and the spin on the Zn changes in both steps with no bond between anions made or broken, so its mean needn't be the difference of the mean levels. A carrier counts as spread if under about half of it lies in a sphere of 15 atoms' volume. So small a cell can't hold a shallow, hydrogen-like state. A state with no unpaired electron is spin-restricted. Each method has its own state of each charge, which is the lowest that it found, except that one with a spread carrier has to be 0.7 eV lower to count, and one with a carrier trapped elsewhere 0.5 eV. Charges that weren't tried can be lower, as the film itself can trap further carriers. A bond is any contact within 0.45 Å of the covalent radii's sum that no third atom bridges at over 80°. Formation energies have the Fermi level at the method's own valence edge, and exchange atoms with hcp Zn and hcp Hf. They leave out what the glass itself gained, where undoing the defect shows a gain. If the Zn held all the change, its formal valence would be the charge plus 4. An atom's spin or share is that in its Voronoi cell.", "charges_tried": ["0", "−1", "−2"], "site": "4 of 6", "place_angstrom": [9.76, 9.43, 1.29], "bonds_of_the_Hf_that_was_there_in_r2scan": "O at 2.05, O at 2.08, O at 2.09, O at 2.11, O at 2.11, O at 2.13, O at 2.38 Å", "the_host_cells_atoms_by_number_of_bonds_in_r2scan": {"Hf": {"5": 1, "6": 12, "7": 23}, "O": {"2": 1, "3": 48, "4": 23}}, "structure_before_relaxing_made_from_the_r2scan_host": {"lattice_angstrom": [[10.731, 0.354, -0.204], [0.352, 11.184, -0.263], [-0.196, -0.263, 11.079]], "positions_angstrom": {"Hf1": [8.15, 4.39, 10.36], "Hf2": [6.52, 8.17, 0.96], "Hf3": [5.05, 9.75, 4.28], "Hf4": [5.68, 4.62, 1.51], "Hf5": [9.13, 2.59, 6.93], "Hf6": [9.93, 0.0, 9.22], "Hf7": [9.82, 0.9, 3.98], "Hf8": [4.0, 7.22, 2.78], "Hf9": [4.37, 0.43, 7.4], "Hf10": [1.1, 4.89, 3.71], "Hf11": [6.21, 9.71, 9.57], "Hf12": [2.88, 9.16, 7.96], "Hf13": [6.88, 1.65, 9.15], "Hf14": [8.8, 4.62, 2.67], "Hf15": [0.75, 5.02, 8.54], "Hf16": [2.84, 2.95, 1.49], "Hf17": [4.22, 3.53, 9.6], "Hf18": [8.93, 1.56, 1.19], "Hf19": [5.09, 0.73, 1.25], "Hf20": [7.72, 10.66, 6.11], "Hf21": [0.79, 6.07, 0.69], "Hf22": [3.02, 6.62, 5.92], "Hf23": [1.5, 8.84, 3.81], "Hf24": [3.48, 6.77, 10.52], "Hf25": [1.32, 0.41, 6.57], "Hf26": [8.81, 7.66, 9.38], "Hf27": [3.44, 3.35, 5.3], "Hf28": [8.58, 8.11, 4.08], "Hf29": [6.67, 1.88, 3.67], "Hf30": [6.2, 4.93, 4.94], "Hf31": [9.03, 5.56, 6.01], "Hf32": [1.25, 0.03, 1.23], "Hf33": [10.7, 8.42, 6.75], "Hf34": [1.67, 1.64, 9.66], "Hf35": [5.88, 6.75, 8.15], "O36": [5.63, 9.95, 0.49], "O37": [5.1, 6.67, 1.01], "O38": [7.47, 6.11, 9.5], "O39": [10.81, 1.42, 2.28], "O40": [2.19, 3.48, 8.79], "O41": [7.95, 0.95, 5.09], "O42": [9.07, 11.05, 2.36], "O43": [10.54, 1.93, 5.62], "O44": [8.76, 2.49, 3.21], "O45": [7.03, 6.04, 6.59], "O46": [2.13, 6.72, 3.82], "O47": [0.91, 9.97, 7.49], "O48": [4.83, 2.74, 2.04], "O49": [7.5, 5.55, 1.09], "O50": [7.88, 6.13, 4.14], "O51": [3.53, 10.28, 5.97], "O52": [2.49, 0.38, 8.3], "O53": [5.38, 7.78, 9.98], "O54": [5.5, 0.1, 5.78], "O55": [1.67, 4.58, 1.75], "O56": [1.22, 2.21, 0.44], "O57": [6.34, -0.13, 8.14], "O58": [2.55, 7.16, 1.2], "O59": [5.06, 2.26, 8.2], "O60": [8.18, 8.28, 2.1], "O61": [4.12, 7.58, 7.42], "O62": [6.98, 1.55, 1.65], "O63": [10.22, 4.3, 7.11], "O64": [2.44, 3.2, 3.6], "O65": [2.91, 1.73, 6.24], "O66": [9.73, 9.28, 8.5], "O67": [1.78, 5.71, 10.11], "O68": [10.23, 11.03, 0.0], "O69": [3.05, 0.75, 1.72], "O70": [9.72, 6.76, 7.74], "O71": [7.91, 3.78, 5.74], "O72": [10.1, 5.19, 10.02], "O73": [3.5, 1.85, 10.62], "O74": [8.49, 0.78, 7.7], "O75": [9.36, 9.54, 5.64], "O76": [4.84, 5.41, 3.28], "O77": [4.58, 10.01, 8.48], "O78": [1.73, 8.3, 5.84], "O79": [1.09, 10.66, 4.57], "O80": [3.34, 9.27, 3.18], "O81": [6.86, 3.97, 3.11], "O82": [3.91, 4.5, 0.41], "O83": [5.89, 0.49, 10.49], "O84": [5.64, 8.46, 2.71], "O85": [1.08, 9.51, 1.84], "O86": [5.39, 2.95, 4.89], "O87": [10.1, 4.61, 4.29], "O88": [6.19, 3.38, 10.49], "O89": [7.15, 8.39, 8.21], "O90": [10.33, 7.99, -0.09], "O91": [2.65, 8.36, 9.71], "O92": [4.42, 7.64, 4.81], "O93": [6.98, 9.12, 4.89], "O94": [10.78, 1.75, 8.21], "O95": [1.06, -0.29, 10.27], "O96": [4.49, 5.06, 6.08], "O97": [8.91, 12.51, 9.95], "O98": [8.02, 9.16, -0.31], "O99": [4.52, 5.47, 9.13], "O100": [-0.42, 8.39, 3.39], "O101": [1.52, 6.6, 7.56], "O102": [5.43, 0.21, 3.24], "O103": [2.0, 4.79, 5.6], "O104": [8.94, 3.34, 11.97], "O105": [10.29, 6.02, 2.15], "O106": [8.04, 3.32, 8.59], "O107": [10.03, 7.14, 5.25], "Zn108": [9.76, 9.43, 1.29]}}, "gap_in_hse06_ev": 5.55, "gap_in_r2scan_ev": 4.42, "levels": [{"charges": "0/−1", "above_valence_edge_in_hse06_ev": 1.52, "below_conduction_edge_in_hse06_ev": 4.03, "above_valence_edge_in_r2scan_ev": 0.57, "notes_on_hse06": ["Here the spin changes on the atoms beside the Zn, and hardly on the Zn itself."]}, {"charges": "−1/−2", "above_valence_edge_in_hse06_ev": 1.12, "below_conduction_edge_in_hse06_ev": 4.43, "above_valence_edge_in_r2scan_ev": 0.46, "notes_on_hse06": ["Here the spin changes on the atoms beside the Zn, and hardly on the Zn itself."]}, {"charges": "0/−2", "above_valence_edge_in_hse06_ev": 1.32, "below_conduction_edge_in_hse06_ev": 4.23, "above_valence_edge_in_r2scan_ev": 0.51}], "vertical_levels": [{"from_charge": "−1", "to_charge": "−2", "above_valence_edge_in_hse06_ev": 3.15, "below_conduction_edge_in_hse06_ev": 2.4}], "states_in_hse06": [{"charge": "0", "unpaired_electrons": 0, "carriers": "on or beside the defect", "lowest_of_the_charges_tried_at_fermi_levels": "below 1.32 eV", "formation_energy_in_r2scan_ev": 9.2, "bonds_of_the_added_Zn": "O at 1.99, O at 2.02, O at 2.11, O at 2.19, O at 2.20 Å", "new_bonds_between_anions": ["O39–O68 at 1.47 Å"], "other_minima": [{"uncorrected_energy_over_this_in_hse06_ev": -0.43, "unpaired_electrons": 0, "carriers": "some trapped elsewhere in the film"}, {"uncorrected_energy_over_this_in_hse06_ev": 0.25, "unpaired_electrons": 0}, {"uncorrected_energy_over_this_in_hse06_ev": 0.55, "unpaired_electrons": 2, "carriers": "some trapped elsewhere in the film"}, {"uncorrected_energy_over_this_in_hse06_ev": 0.88, "unpaired_electrons": 2, "carriers": "some trapped elsewhere in the film"}, {"uncorrected_energy_over_this_in_hse06_ev": 1.13, "unpaired_electrons": 2, "carriers": "some trapped elsewhere in the film"}], "unpaired_electrons_tried_in_either_method": [0, 2], "starts": {"HSE06": 6, "r²SCAN": 45}, "largest_force_ev_per_angstrom": 0.033, "relaxed_positions_of_atoms_that_moved_over_0.15_angstrom": {"Hf1": [8.36, 4.45, 10.33], "Hf2": [6.68, 8.1, 0.93], "Hf3": [4.94, 9.59, 4.56], "Hf4": [5.79, 4.63, 1.34], "Hf5": [9.1, 2.65, 6.79], "Hf6": [10.01, -0.24, 8.76], "Hf7": [9.72, 0.2, 4.17], "Hf8": [4.18, 7.15, 2.84], "Hf9": [4.37, 0.59, 7.61], "Hf11": [6.43, 9.95, 9.79], "Hf12": [3.08, 9.17, 8.21], "Hf13": [6.94, 1.8, 9.54], "Hf14": [8.85, 5.86, 2.43], "Hf15": [0.77, 5.03, 8.33], "Hf17": [4.11, 3.66, 9.55], "Hf18": [8.48, 2.4, 2.06], "Hf19": [5.13, 0.65, 1.64], "Hf20": [7.59, 10.39, 6.6], "Hf21": [0.72, 5.85, 0.58], "Hf23": [1.36, 8.41, 3.3], "Hf25": [1.55, 0.12, 6.27], "Hf28": [8.08, 8.53, 4.01], "Hf29": [6.62, 1.25, 4.53], "Hf31": [8.95, 5.75, 5.89], "Hf34": [1.42, 1.71, 9.58], "O36": [5.82, 9.95, 0.67], "O38": [7.64, 6.11, 9.27], "O39": [10.47, 1.29, 2.31], "O40": [2.09, 3.47, 8.61], "O41": [7.68, 1.26, 6.48], "O42": [8.15, 10.63, 4.37], "O43": [10.51, 1.4, 5.72], "O44": [8.59, 1.93, 4.09], "O46": [2.53, 6.4, 3.8], "O47": [1.29, 9.78, 7.32], "O48": [4.89, 2.77, 1.78], "O49": [7.43, 5.9, 0.79], "O50": [7.67, 6.32, 4.14], "O51": [3.66, 10.1, 6.13], "O52": [2.39, 0.5, 8.28], "O53": [5.62, 7.89, 10.0], "O54": [5.49, 0.11, 5.98], "O57": [6.25, 0.14, 8.38], "O59": [5.06, 2.36, 8.32], "O60": [8.4, 7.88, 2.08], "O62": [6.89, 1.31, 2.43], "O63": [10.25, 4.38, 6.81], "O65": [3.03, 1.59, 6.11], "O66": [10.4, 8.93, 8.73], "O68": [9.68, 11.59, 1.73], "O70": [9.81, 6.75, 7.6], "O71": [7.89, 4.0, 5.7], "O72": [10.27, 4.95, 9.69], "O73": [3.24, 2.06, 10.49], "O74": [8.32, 0.16, 9.58], "O75": [9.59, 10.18, 6.63], "O76": [5.15, 5.32, 3.2], "O77": [4.63, 10.22, 8.77], "O78": [1.41, 7.92, 5.33], "O79": [1.32, 10.42, 4.3], "O80": [3.35, 9.01, 3.23], "O81": [7.53, 4.1, 2.54], "O82": [3.9, 4.65, 0.38], "O83": [5.89, 0.66, 10.88], "O84": [6.05, 8.41, 2.92], "O85": [0.96, 9.53, 1.55], "O87": [10.0, 5.09, 4.06], "O88": [6.05, 3.6, 10.43], "O89": [7.36, 8.75, 8.19], "O90": [10.15, 7.63, -0.1], "O91": [2.78, 8.44, 9.96], "O92": [4.54, 7.5, 4.86], "O93": [6.7, 8.93, 5.48], "O94": [10.44, 1.73, 8.27], "O95": [0.81, -0.31, 10.3], "O97": [8.53, 13.67, 10.89], "O100": [-0.7, 9.01, 3.54], "O101": [1.64, 6.73, 7.52], "O102": [5.11, 0.02, 3.59], "O104": [9.59, 4.6, 12.06], "O105": [10.93, 6.86, 2.42], "O106": [8.16, 3.19, 8.6], "O107": [9.38, 7.74, 5.34], "Zn108": [9.83, 9.13, 1.16]}}, {"charge": "−1", "unpaired_electrons": 1, "carriers": "on or beside the defect", "formation_energy_in_r2scan_ev": 9.76, "correction_included_in_hse06_ev": 0.3, "bonds_of_the_added_Zn": "O at 1.96, O at 2.08, O at 2.09, O at 2.19, O at 2.20, O at 2.25 Å", "atoms_with_most_spin": [{"atom": "O68", "spin": 0.77, "from_the_added_atom_angstrom": 2.1, "bonds": "Zn at 2.08, Hf at 2.18, Hf at 2.32 Å"}, {"atom": "O39", "spin": 0.21, "from_the_added_atom_angstrom": 3.7, "bonds": "Hf at 2.05, Hf at 2.17, Hf at 2.18 Å"}], "other_minima": [{"uncorrected_energy_over_this_in_hse06_ev": 0.33, "unpaired_electrons": 1}, {"uncorrected_energy_over_this_in_hse06_ev": 1.02, "unpaired_electrons": 1}], "unpaired_electrons_tried_in_either_method": [1], "starts": {"HSE06": 4, "r²SCAN": 22}, "largest_force_ev_per_angstrom": 0.023, "relaxed_positions_of_atoms_that_moved_over_0.15_angstrom": {"Hf1": [8.32, 4.44, 10.34], "Hf2": [6.67, 8.07, 0.93], "Hf3": [4.92, 9.58, 4.57], "Hf4": [5.82, 4.59, 1.36], "Hf5": [9.11, 2.61, 6.76], "Hf6": [10.01, -0.3, 8.83], "Hf7": [9.78, 0.23, 4.02], "Hf8": [4.18, 7.14, 2.84], "Hf9": [4.37, 0.56, 7.61], "Hf11": [6.45, 9.91, 9.78], "Hf12": [3.09, 9.16, 8.19], "Hf13": [6.96, 1.77, 9.54], "Hf14": [8.84, 5.81, 2.43], "Hf15": [0.75, 5.07, 8.34], "Hf16": [2.9, 3.01, 1.35], "Hf17": [4.13, 3.65, 9.54], "Hf18": [8.52, 2.23, 2.01], "Hf19": [5.09, 0.64, 1.63], "Hf20": [7.6, 10.36, 6.59], "Hf21": [0.73, 5.95, 0.62], "Hf23": [1.36, 8.4, 3.3], "Hf25": [1.49, 0.13, 6.32], "Hf26": [8.99, 7.59, 9.37], "Hf28": [8.09, 8.53, 3.99], "Hf29": [6.61, 1.21, 4.52], "Hf31": [8.95, 5.73, 5.87], "Hf32": [1.13, 0.27, 1.32], "Hf34": [1.44, 1.67, 9.59], "Hf35": [5.95, 6.88, 8.22], "O36": [5.84, 9.94, 0.68], "O38": [7.57, 6.08, 9.28], "O39": [10.52, 1.48, 2.41], "O40": [2.03, 3.46, 8.66], "O41": [7.67, 1.25, 6.49], "O42": [8.17, 10.61, 4.37], "O43": [10.49, 1.41, 5.65], "O44": [8.53, 1.89, 4.06], "O46": [2.55, 6.37, 3.81], "O47": [1.27, 9.76, 7.35], "O48": [4.89, 2.77, 1.77], "O49": [7.43, 5.89, 0.78], "O50": [7.66, 6.27, 4.13], "O51": [3.64, 10.1, 6.12], "O53": [5.54, 7.86, 10.01], "O54": [5.48, 0.09, 5.97], "O57": [6.27, 0.11, 8.38], "O60": [8.4, 7.85, 2.09], "O62": [6.82, 1.29, 2.43], "O63": [10.24, 4.36, 6.84], "O65": [2.99, 1.59, 6.16], "O66": [10.39, 8.88, 8.73], "O68": [9.24, 11.27, 1.62], "O70": [9.79, 6.76, 7.53], "O71": [7.89, 3.97, 5.69], "O72": [10.11, 5.34, 9.66], "O73": [3.26, 2.04, 10.48], "O74": [8.3, 0.11, 9.62], "O75": [9.57, 10.15, 6.68], "O76": [5.18, 5.29, 3.19], "O77": [4.67, 10.16, 8.75], "O78": [1.42, 7.89, 5.34], "O79": [1.34, 10.41, 4.35], "O80": [3.36, 8.99, 3.26], "O81": [7.6, 4.03, 2.45], "O82": [3.93, 4.65, 0.36], "O83": [5.88, 0.65, 10.87], "O84": [6.04, 8.4, 2.92], "O85": [0.99, 9.64, 1.66], "O87": [10.0, 5.06, 4.07], "O88": [6.07, 3.59, 10.42], "O89": [7.35, 8.68, 8.19], "O90": [10.26, 7.84, -0.01], "O91": [2.75, 8.4, 9.92], "O92": [4.56, 7.46, 4.87], "O93": [6.7, 8.91, 5.47], "O94": [10.49, 1.65, 8.2], "O95": [0.72, -0.26, 10.41], "O97": [8.57, 13.65, 10.86], "O98": [8.1, 9.03, -0.31], "O100": [-0.68, 8.99, 3.57], "O101": [1.63, 6.71, 7.52], "O102": [5.07, -0.01, 3.58], "O104": [9.63, 4.68, 11.99], "O105": [10.95, 6.86, 2.46], "O106": [8.2, 3.17, 8.61], "O107": [9.37, 7.72, 5.31], "Zn108": [9.76, 9.31, 1.19]}}, {"charge": "−2", "unpaired_electrons": 0, "lowest_of_the_charges_tried_at_fermi_levels": "above 1.32 eV", "formation_energy_in_r2scan_ev": 10.23, "correction_included_in_hse06_ev": 0.77, "bonds_of_the_added_Zn": "O at 1.97, O at 2.01, O at 2.10, O at 2.15 Å", "other_minima": [{"uncorrected_energy_over_this_in_hse06_ev": 0.49, "unpaired_electrons": 0}], "unpaired_electrons_tried_in_either_method": [0], "starts": {"HSE06": 2, "r²SCAN": 17}, "largest_force_ev_per_angstrom": 0.022, "relaxed_positions_of_atoms_that_moved_over_0.15_angstrom": {"Hf1": [8.29, 4.34, 10.42], "Hf2": [6.68, 8.09, 1.03], "Hf3": [5.06, 9.61, 4.53], "Hf6": [10.14, -0.19, 9.15], "Hf7": [9.69, 0.33, 4.18], "Hf8": [4.16, 7.18, 2.87], "Hf11": [6.17, 9.74, 9.76], "Hf12": [2.96, 9.11, 8.19], "Hf13": [6.89, 1.7, 9.45], "Hf14": [8.78, 5.79, 2.5], "Hf18": [8.63, 2.49, 1.93], "Hf19": [5.07, 0.67, 1.55], "Hf20": [7.74, 10.64, 6.49], "Hf23": [1.44, 8.67, 3.42], "Hf25": [1.53, 0.18, 6.31], "Hf28": [8.34, 8.64, 4.07], "Hf29": [6.61, 1.31, 4.27], "Hf32": [1.02, 0.2, 1.16], "Hf33": [10.73, 8.42, 6.6], "Hf34": [1.56, 1.73, 9.6], "O36": [5.7, 9.89, 0.67], "O38": [7.55, 6.04, 9.32], "O39": [10.28, 1.2, 2.32], "O40": [2.14, 3.55, 8.67], "O41": [7.66, 1.34, 6.16], "O42": [8.06, 10.72, 3.97], "O43": [10.47, 1.42, 5.81], "O44": [8.56, 1.99, 3.92], "O46": [2.38, 6.55, 3.78], "O47": [1.14, 9.87, 7.45], "O48": [4.84, 2.78, 1.8], "O49": [7.48, 5.88, 0.81], "O50": [7.68, 6.23, 4.18], "O51": [3.66, 10.13, 6.12], "O52": [2.43, 0.67, 8.12], "O55": [1.5, 4.52, 1.63], "O57": [6.18, -0.09, 8.36], "O60": [8.35, 7.84, 2.19], "O62": [6.93, 1.32, 2.19], "O63": [10.23, 4.29, 6.94], "O64": [2.5, 3.25, 3.47], "O65": [3.03, 1.6, 5.96], "O66": [9.87, 9.14, 8.4], "O68": [10.24, 11.08, -0.29], "O72": [10.16, 5.14, 9.88], "O73": [3.35, 2.04, 10.53], "O74": [8.43, 0.59, 8.41], "O75": [9.55, 9.94, 5.77], "O76": [5.03, 5.31, 3.25], "O77": [4.44, 10.21, 8.78], "O78": [1.56, 8.14, 5.48], "O79": [1.33, 10.54, 4.3], "O80": [3.41, 9.08, 3.28], "O81": [7.35, 4.05, 2.64], "O82": [3.89, 4.68, 0.34], "O83": [5.91, 0.51, 10.77], "O84": [5.97, 8.43, 2.95], "O85": [1.28, 9.54, 1.6], "O87": [10.01, 4.94, 4.08], "O88": [6.06, 3.57, 10.49], "O91": [2.65, 8.29, 9.87], "O92": [4.54, 7.51, 4.89], "O93": [6.88, 9.0, 5.46], "O94": [10.55, 1.85, 8.45], "O95": [1.26, -0.25, 10.23], "O97": [8.5, 13.42, 10.71], "O100": [-0.65, 9.18, 3.27], "O102": [5.07, 0.06, 3.48], "O104": [9.28, 4.06, 12.31], "O105": [10.76, 6.72, 2.33], "O107": [9.67, 7.48, 5.13], "Zn108": [10.01, 9.5, 0.92]}}]}